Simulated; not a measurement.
{"formula": "LiBi2MnO6", "space_group": "R3", "property": "effective masses", "method": {"name": "r²SCAN+U without spin–orbit coupling or phonons, as the bare bands' conductivity masses, averaged over each edge's carriers at 300 K", "program": "The DFT code and BoltzTraP2 26.3.1"}, "notes": ["A carrier's mass is the harmonic mean over directions.", "The distance to the next band is the least at one k-point, among the states within 0.1 eV of the edge.", "Spin–orbit coupling on its heavy atoms can change the masses markedly.", "The moments are held in their order, which a real crystal may have lost at 300 K. Another order, even of nearly the same energy, can halve or double a heavy mass.", "These masses can depend strongly on the U, and with the same U two codes differed by a quarter in one of our tests. Real carriers in such a crystal may hop as small polarons, which are left out.", "The remaining notes are on the crystal's structure and ground state.", "In our tests on oxides, the gap in r²SCAN with a U missed measured ones by 0.5 eV on average, and was about as often too wide as too narrow.", "r²SCAN+U can choose the wrong magnetic order, or give one to a crystal that really has none."], "caution": "Some of these results are doubtful; see the notes after them.", "values": {"electron_mass_mₑ": 7.2, "electron_masses_by_direction_mₑ": {"in the ab plane": 5.1, "along c": 47}, "electron_density_of_states_mass_mₑ": 7.3, "effective_density_of_conduction_states_at_300_K_per_cm3": 5e+20, "distance_to_the_next_conduction_band_of_its_spin_eV": 1.47, "hole_mass_mₑ": 5.3, "hole_masses_by_direction_mₑ": {"in the ab plane": 3.9, "along c": 18}, "hole_density_of_states_mass_mₑ": 14, "effective_density_of_valence_states_at_300_K_per_cm3": 1.3e+21, "distance_to_the_next_valence_band_of_its_spin_eV": 0.05}, "structure": {"cell": {"a": 5.451, "c": 13.936}, "sites": [["Li", "3a", 0, 0, 0], ["Bi", "3a", 0, 0, 0.2236], ["Bi", "3a", 0, 0, 0.7352], ["Mn", "3a", 0, 0, 0.5188], ["O", "9b", 0.0357, 0.4193, 0.2728], ["O", "9b", 0.0944, 0.7551, 0.115]], "relaxed_in": "r²SCAN+U (U = 1.7 eV on Mn)", "starting_structure": "a calculated one from the Alexandria database"}, "ground_state": {"method": "r²SCAN+U", "program": "dft", "energy_above_hull_meV_per_atom": 63, "magnetic_order": "antiferromagnetic", "kind_of_order_is_decided_in_this_method": false}, "notes_on_the_results": {"notes": ["The gap of these bands, 0.67 eV, is well under HSE06's, 1.31, but HSE06 can overstate the gaps of such compounds, so either may be the nearer.", "The magnetic cell is twice as large as the crystal's primitive cell. That folds the bands, so the next band can be the same one, brought from another wavevector.", "The remaining notes are on the crystal's structure and ground state.", "The magnetic order is undecided, since the lowest states are too close to rank with confidence.", "The gap depends on the order: in r²SCAN+U and on the same k-points, another state, with a net moment of 2.0 μB per formula unit, has a gap that is 0.21 eV narrower."], "on_the_method": {"known_error": "We have no test on magnets or on bands as narrow as its electrons' and holes', whose masses depend strongly on the functional and the U, and whose real carriers often hop as small polarons."}}, "run_times": {"this_property": ["r²SCAN+U single point with band energies, 6 runs (20 atoms, 196 k-points, spin-polarised): from 20 s (bands at 1 k-point) to 2.6 min (bands at 320 k-points) on 16 vCPUs (Intel Xeon), summing to 9.2 min.", "BoltzTraP2, band interpolation and Boltzmann transport (20 atoms, 8 bands, 527 irreducible k-points): 6 s on 4 vCPUs (AMD EPYC).", "Together these used 2.5 vCPU-hours."]}}